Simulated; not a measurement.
{"formula": "C10H8Br2N2Zn", "space_group": "C2/c", "property": "orbital make-up of the electronic states", "method": {"name": "r²SCAN+rVV10, with Löwdin's projections of the states", "program": "our DFT code", "known_error": "In our tests on 61 crystals, our DFT code and VASP agreed within 0.05 eV on a centre and 1 point on a share nine times in ten, but another choice of orbitals often changes a share by 10 to 60% of itself, and typically moves a centre by 0.1 eV, or by 0.3 for an early metal's d and 0.7 for a metal's p."}, "notes": ["Our DFT code projects the states on free atoms' orbitals, made orthogonal by Löwdin's method, and our own script averages over energy, so counts and shares are approximate.", "A shell's centre is the mean energy of the middle 80% of its filled states, over all its element's atoms, and its marks are the means around their 10% and 90% points. Its count includes its share of the bonds, so a formally empty shell has one too.", "In our tests against measurement (in arXiv:1505.05245 and arXiv:2007.11150), r²SCAN put the d states of Zn and Cd 1.6 to 3.2 eV too high.", "Energies are from the valence-band top, and states are counted down to −12 eV, or −17 for Zn 3d. A shell may have gaps between its marks, so its centre is a mean and needn't be a level. Weight in a distant band can pull a mark far out, and the centre too.", "The shares of the highest filled and the lowest empty state are means over any states that are degenerate with them. Those within 0.3 eV can differ, since a flatter band nearby can outweigh that state.", "The rest of the states lies in shells that aren't named, such as most elements' outer s, or in no orbital, as between the atoms. Most metals' empty p shells aren't projected on, so their neighbours' counts and shares take in part of that weight.", "These states are calculated without spin–orbit coupling, which would split Br 4p.", "The remaining notes are on the crystal's structure and ground state.", "In a crystal of molecules, the gap in r²SCAN+rVV10 was typically 35 to 45% narrower than by G₀W₀ in our tests."], "caution": "Some of these results are doubtful; see the notes after them.", "structure": {"cell": {"a": 10.81, "b": 14.247, "c": 7.606, "beta": 100.88}, "sites": [["N", "8f", 0.1183, 0.0935, 0.2247], ["H", "8f", 0.0884, 0.1418, 0.7222], ["H", "8f", 0.1023, 0.4705, 0.8663], ["H", "8f", 0.1953, 0.3706, 0.3409], ["H", "8f", 0.2285, 0.33, 0.8198], ["Zn", "4e", 0, 0.202, 0.25], ["C", "8f", 0.0653, 0.0083, 0.2344], ["C", "8f", 0.131, 0.0736, 0.7138], ["C", "8f", 0.1954, 0.4789, 0.8354], ["C", "8f", 0.2344, 0.0999, 0.1895], ["C", "8f", 0.248, 0.4332, 0.3218], ["Br", "8f", 0.0068, 0.2951, 0.5065]], "relaxed_in": "r²SCAN+rVV10", "starting_structure": "a measured one from the Crystallography Open Database"}, "values": {"filled_shells": {"N 2p": {"electrons_per_atom": 3.7, "centre_eV": -4.85, "lower_mark_eV": -10.0, "upper_mark_eV": -1.6}, "H 1s": {"electrons_per_atom": 0.7, "centre_eV": -5.96, "lower_mark_eV": -10.3, "upper_mark_eV": -3.4}, "Zn 3d": {"electrons_per_atom": 10.0, "centre_eV": -5.22, "lower_mark_eV": -5.8, "upper_mark_eV": -3.9}, "C 2p": {"electrons_per_atom": 2.8, "centre_eV": -5.15, "lower_mark_eV": -10.1, "upper_mark_eV": -1.6}, "Br 4p": {"electrons_per_atom": 5.7, "centre_eV": -0.97, "lower_mark_eV": -2.8, "upper_mark_eV": -0.3}}, "shares_within_0.3_eV_of_the_valence_band_top_percent": {"Br 4p": 93, "Zn 3d": 3, "C 2p": 2, "N 2p": 1, "the rest": 1}, "shares_within_0.3_eV_of_the_conduction_band_bottom_percent": {"C 2p": 70, "N 2p": 25, "Br 4p": 1, "the rest": 4}, "shares_of_the_highest_filled_state_percent": {"Br 4p": 91, "Zn 3d": 4, "N 2p": 2, "C 2p": 2, "the rest": 1}, "shares_of_the_lowest_empty_state_percent": {"C 2p": 73, "N 2p": 21, "Br 4p": 1, "the rest": 5}}, "ground_state": {"method": "r²SCAN+rVV10", "program": "our DFT code", "energy_above_hull_meV_per_atom": 196, "magnetic_order": "none"}, "notes_on_the_results": {"notes": ["What a shell has below the lowest energy that is counted, as in the 2s bands of N, O and F, is left out, so its count can be short. That limit may run through a band here, so the marks and centres of N 2p, H 1s and C 2p may depend on it.", "The remaining notes are on the crystal's structure and ground state.", "Its volume ends 6% smaller than in the measured structure from which it began. The calculation leaves out thermal and zero-point expansion."]}, "run_times": {"this_property": ["Our DFT code, r²SCAN+rVV10 single point with density of states (46 atoms, 36 k-points, 392-point k-mesh for the density of states): 60 s on 16 vCPUs (AMD EPYC)."]}}